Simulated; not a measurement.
{"formula": "VMo4Al", "space_group": "C2/m", "property": "Bader charges", "method": {"name": "r²SCAN, with Bader's analysis of the density", "program": "our DFT code", "known_error": "In our tests on over 100 crystals, our DFT code's and VASP's mean charges of an element differed by 0.01 e in the median, and by about 0.3 e at most, in perchlorates, where our DFT code's match a calculation with all the electrons."}, "notes": ["Sites are numbered by element in the order of the structure's list, and are given only where an element's atoms differ by 0.05 e or more.", "A Bader charge is not an oxidation state: in a salt it's usually smaller, and in an alloy it also counts how the atoms share the space.", "Our own script averages the atoms' charges, and gives any maximum of the density on a bond between two like atoms of a non-metal or metalloid to those atoms.", "Electrons between the atoms, as in an electride, count as an atom's unless the density has a maximum there."], "structure": {"cell": {"a": 9.705, "b": 3.118, "c": 6.308, "beta": 108.74}, "sites": [["V", "2a", 0, 0, 0], ["Mo", "4i", 0.3244, 0, 0.6704], ["Mo", "4i", 0.3348, 0, 0.1601], ["Al", "2c", 0, 0, 0.5]], "relaxed_in": "r²SCAN", "starting_structure": "a calculated one from the Alexandria database"}, "values": {"mean_charges_e": {"V": 0.72, "Mo": -0.39, "Al": 0.83}, "charges_of_unlike_sites_e": {"Mo1": -0.36, "Mo2": -0.42}, "mean_basin_volumes_Å3": {"V": 11.0, "Mo": 17.3, "Al": 10.3}}, "ground_state": {"method": "r²SCAN", "program": "our DFT code", "energy_above_hull_meV_per_atom": 103, "magnetic_order": "none"}, "run_times": {"this_property": ["Our DFT code, r²SCAN single point with Bader charges (6 atoms, 972 k-points): 63 s on 4 vCPUs (Intel Xeon)."]}}